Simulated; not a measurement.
{"formula": "Zr5Sb3P", "space_group": "P6_3/mcm", "property": "relaxed structure and formation energy", "method": {"name": "r²SCAN", "program": "dft", "known_error": "On compounds other than oxides and halides in our tests, it missed measured formation enthalpies by 0.06 eV per atom and volumes by 1.6% on average. Its competing phases and elements may have used one too. Put on one zero, their energies agreed within 0.13 meV per atom in nine of ten, but about one magnetic run in fifty ended in another state."}, "notes": ["A learned potential took the relaxation's first steps, and DFT finished it. No distortion of lower symmetry was looked for, except any that an order of spins or orbitals brings, so the crystal may be unstable against one.", "The values with spin–orbit coupling rest on a further run, with no atom moved. All the others leave it out.", "The hull is built from a list of measured and predicted phases of these elements, in the same method. Most of those were relaxed by a learned potential and then loosely by DFT, which in a few left the potential's cell as it was.", "In our tests the cohesive energies of 22 transition metals missed by 0.4 eV per atom on average, and a compound carries its elements' errors in proportion.", "The states at the Fermi level are averaged over about 0.1 eV.", "A label such as Zr1 counts that element's sites, in the structure's order.", "Our list of phases has no other structure of this formula, so none was compared."], "values": {"formation_energy_eV_per_atom": -1.01, "energy_above_hull_meV_per_atom": 19, "cohesive_energy_eV_per_atom": 5.4, "band_gap_eV": 0.0, "states_at_fermi_level_per_eV_per_atom": 0.66, "unenhanced_sommerfeld_coefficient_mJ_per_K2_per_mol_of_atoms": 1.55, "density_g_per_cm3": 7.49, "volume_Å3_per_atom": 21.0, "magnetic_order": "none", "formation_energy_with_spin_orbit_eV_per_atom": -1.01, "band_gap_with_spin_orbit_eV": 0.0, "states_at_fermi_level_with_spin_orbit_per_eV_per_atom": 0.65, "dimensions_of_bonding": 3, "is_polar": false, "nearest_neighbours_Å": {"Zr–P": 2.61, "Zr–Sb": 2.98, "Zr–Zr": 3.01}, "neighbours": {"Zr1": "8 Zr (2 at 3.01 and 6 at 3.58 Å) and 6 Sb at 3.01 Å", "Zr2": "2 P at 2.61 Å (70° apart), 5 Sb (3 at 2.98 and 2 at 3.26 Å) and 10 Zr (4 at 3.58, 4 at 3.69 and 2 at 3.70 Å)", "Sb": "9 Zr (3 at 2.98, 4 at 3.01 and 2 at 3.26 Å) and 2 Sb at 3.46 Å", "P": "6 Zr at 2.61 Å [PZr₆ octahedron]"}, "lowest_mixture_of_other_formulas": [{"formula": "Zr10Sb7", "space_group": "P-31m", "share_of_atoms": 0.556, "formation_energy_eV_per_atom": -0.831, "structure_is_from": "our own calculations"}, {"formula": "Zr2SbP", "space_group": "P6_3/mmc", "share_of_atoms": 0.392, "formation_energy_eV_per_atom": -1.289, "structure_is_from": "the Materials Project"}, {"formula": "Zr5SbP2", "space_group": "I4/mcm", "share_of_atoms": 0.052, "formation_energy_eV_per_atom": -1.194, "structure_is_by_analogy": true}], "energy_above_that_mixture_meV_per_atom": 19}, "structure": {"cell": {"a": 8.521, "c": 6.012}, "sites": [["Zr", "4d", "1/3", "2/3", 0], ["Zr", "6g", 0.2505, 0, 0.25], ["Sb", "6g", 0.6004, 0, 0.25], ["P", "2b", 0, 0, 0]], "relaxed_in": "r²SCAN", "before_relaxation": {"source": "a calculated one from the Materials Project", "space_group": "P6_3/mcm", "cell": {"a": 8.513, "c": 6.034}, "sites": [["Zr", "4d", "1/3", "2/3", 0], ["Zr", "6g", 0.2493, 0, 0.25], ["Sb", "6g", 0.5999, 0, 0.25], ["P", "2b", 0, 0, 0]]}}, "notes_on_the_results": {"notes": ["The formation energy is relative to ω-Zr (lower in r²SCAN than its usual form), rhombohedral Sb and black P (measured enthalpies usually start from red P or else from white P, which lies higher).", "The relaxed crystal is itself among the listed phases, one from the Materials Project, and the Materials Project or the COD lists a sample in its space group.", "No lower state came from starting with parallel or opposed spins."]}, "run_times": {"relaxation_and_ground_state": ["r²SCAN single point, 7 runs (18 atoms): from 14 s (96 k-points, light settings) to 34 s (288 k-points) on 4 vCPUs (AMD EPYC), summing to 2.7 min.", "r²SCAN single point, 5 runs (18 atoms, 96 k-points, spin-polarised, light settings): 15 to 37 s each on 16 vCPUs (AMD EPYC), summing to 1.9 min.", "r²SCAN relaxation (18 atoms, 150 k-points, 5 steps): 13 s on 16 vCPUs (AMD EPYC).", "r²SCAN single point with band energies (18 atoms, 175 k-points, bands at 78 k-points): 17 s on 16 vCPUs (AMD EPYC).", "r²SCAN single point with density of states (18 atoms, 80 k-points, 640-point k-mesh for the density of states): 8 s on 16 vCPUs (AMD EPYC).", "r²SCAN+SOC single point with density of states (18 atoms, 80 k-points, 640-point k-mesh for the density of states): 37 s on 16 vCPUs (AMD EPYC).", "Together these used 60 vCPU-minutes."]}}